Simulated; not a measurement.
{"formula": "AgSb4", "space_group": "P2_1/c", "property": "band gap", "method": {"name": "HSE06, without phonons or spin–orbit coupling, but for the values that name the coupling", "program": "dft", "known_error": "In our tests HSE06 closed several narrow gaps, of up to 0.3 eV, and an optical one of 0.75 eV. A zero can also be false where the real crystal has a lower symmetry."}, "structure": {"cell": {"a": 5.976, "b": 5.999, "c": 8.319, "beta": 99.95}, "sites": [["Ag", "2a", 0, 0, 0], ["Sb", "4e", 0.1979, 0.1916, 0.7478], ["Sb", "4e", 0.3759, 0.6613, 0.0755]], "relaxed_in": "r²SCAN+rVV10", "starting_structure": "a calculated one from the Alexandria database"}, "values": {"band_gap_eV": 0.0, "band_gap_with_spin_orbit_eV": 0.0}, "ground_state": {"method": "r²SCAN+rVV10", "program": "dft", "energy_above_hull_meV_per_atom": 95, "band_gap_eV": 0.0, "band_gap_with_spin_orbit_eV": 0.0, "magnetic_order": "none"}, "notes_on_the_results": {"notes": ["When HSE06 is made self-consistent with spin–orbit coupling, there is still no gap."]}, "run_times": {"this_property": ["HSE06 single point with band energies (10 atoms, 60 k-points, bands at 8 k-points): 65 s on 16 vCPUs (Intel Xeon).", "r²SCAN+SOC single point with band energies (10 atoms, 90 k-points, with a search for the band edges over many further k-points): 26 s on 16 vCPUs (Intel Xeon).", "HSE06+SOC single point with band energies (10 atoms, 60 k-points, bands at 2 k-points): 2.4 min on 32 vCPUs (AMD EPYC).", "r²SCAN single point (10 atoms, 36 k-points): 5 s on 4 vCPUs (AMD EPYC).", "r²SCAN single point (10 atoms, 324 k-points): 11 s on 16 vCPUs (Intel Xeon).", "r²SCAN single point with band energies (10 atoms, 160 k-points, bands at 227 k-points): 12 s on 16 vCPUs (Intel Xeon).", "Together these used 1.8 vCPU-hours."]}}